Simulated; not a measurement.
{"material": "amorphous Ga₁O₁.₂₉N₀.₁₄ on monolayer MoTe₂", "family": "amorphous insulators on monolayer channels", "design": {"channel": "MoTe2", "host": "Ga", "guest": null, "share": 0.5, "nitrogen": 0.1}, "what": "one periodic stack of amorphous Ga₁O₁.₂₉N₀.₁₄ and monolayer MoTe₂, with two interfaces", "formula": "Ga70Mo12H8N10O94Te24", "method": "A stack is periodic, with one perfect trigonal prismatic sheet of 12 formula units between the two faces of a film of the insulator. The film was melted and quenched alone by the learned potential PET-MAD, with every mass set to 25 u, and four hydrogens on each face, which extra anions balance (two H₂O in an oxide). Restraints kept it within 21 Å, the anions apart, and each hydrogen on an anion near its face. That potential, with D3's dispersion, laid the sheet on the film and set the stack's height. Then r²SCAN+rVV10 relaxed its atoms for up to about eight steps at Γ, and r²SCAN at one other k-point lined up the sheet and the film's middle by the potentials at their atoms. The insulator's edges are medians over 6 cells of the glass alone, which PET-MAD quenched and r²SCAN relaxed. They are from PBE0 with 1/ε∞ of exact exchange, in one snapshot of PET-MAD's zero-point and 300 K vibrations. The sheet is cut from the 2H crystal, as r²SCAN+rVV10 relaxes that. Its edges are the free sheet's in HSE06, each moved as spin–orbit coupling moves r²SCAN's. The code is our DFT code, but for the crystal, the spin–orbit shifts and the glass's ε∞, which are VASP's.", "check_against_measurements": {"summary": "This method failed its check, against 20 barriers for holes by photoemission on MoS₂ and WS₂ of one or more layers. A change of insulator was 1.31 eV off (root mean square), where 0.5 was allowed and predicting no change gives 1.28. The values were 1.0 eV off, and the worst, one each of TiO₂ and ZnO, 2.5 eV. Three changes of channel on silica were 0.95 eV off, against 0.57. Six conduction edges by internal photoemission were from 0.4 eV too low to 1.4 eV too high. These figures are from before hydrogen was tethered to the anions in the melt. The channel's gap, which the barrier for electrons subtracts, is unchecked, as are the density, the permittivity and the bonds.", "properties": {}}, "caveats": ["The barriers rest on the dipoles of the film's faces, which the potential and the assumed amount of hydrogen set, and the standard errors leave that out. The potential feels no long-range field, and nothing keeps a film unpolarised. So a stack's barriers are for the film's middle, between faces whose own can differ by 2 eV. An insulator that is grown on a sheet may meet it quite differently, and its screening of the sheet's gap isn't included.", "A stack has a gap if r²SCAN gives it over 0.3 eV at its one k-point. The others are averaged in, and the mean is unsound if they are the majority.", "By our own rule, a cell is partly crystallised if its cations' strongest Bragg peak is over half a perfect crystal's. Glassy ones have 0.15 to 0.4 of it, and some lie between.", "The hybrid's gaps of these glasses can miss those of real films by about 2 eV either way. Silica's is 9.9 eV against a measured 8.9 (Afanas'ev and Stesmans, 2000).", "The quick quench leaves defects in some films, such as molecules of water, or silicon with under four anions."], "this_stack": {"electron_barrier_ev": -1.097, "hole_barrier_ev": 4.013, "r2scan_gap_at_one_k_point_ev": 0.324}, "mean_of_all_stacks": {"electron_barrier_ev": -0.488, "hole_barrier_ev": 3.404, "percent_with_a_gap": 93.75}, "partly_crystallised": false, "strongest_bragg_peak_of_the_cations": 0.202, "closest_pair_across_without_hydrogen": {"atoms": "Te–O", "angstrom": 3.03}, "hydrogens_on_no_anion": 0, "oxygens_with_two_or_more_hydrogens": 0, "quench_ps": 15.3, "structure_from_learned_potential": {"lattice_angstrom": [[12.271, 0.0, 0.0], [-6.135, 10.627, 0.0], [0.0, 0.0, 26.854]], "sites_fractional": [["Mo", 0.1634, 0.7047, 0.0659], ["Te", 0.8299, 0.3679, 0.9999], ["Te", 0.8321, 0.3691, 0.1339], ["Mo", 0.3306, 0.038, 0.0686], ["Te", 0.9953, 0.7021, 0.9995], ["Te", 0.9968, 0.7013, 0.1337], ["Mo", 0.1635, 0.2028, 0.0673], ["Te", 0.8298, 0.8687, 0.0007], ["Te", 0.8304, 0.8696, 0.1344], ["Mo", 0.3307, 0.5362, 0.0663], ["Te", 0.9967, 0.2017, 0.0001], ["Te", 0.9969, 0.2038, 0.1337], ["Mo", 0.497, 0.8697, 0.0682], ["Te", 0.1642, 0.537, 0.9992], ["Te", 0.164, 0.5381, 0.1314], ["Mo", 0.4962, 0.369, 0.0668], ["Te", 0.1643, 0.0355, 0.0009], ["Te", 0.1621, 0.0362, 0.135], ["Mo", 0.6628, 0.7028, 0.0675], ["Te", 0.3296, 0.3683, 0.9998], ["Te", 0.3296, 0.3699, 0.1339], ["Mo", 0.8301, 0.0359, 0.0673], ["Te", 0.4973, 0.7042, 0.0003], ["Te", 0.495, 0.7009, 0.1346], ["Mo", 0.6638, 0.203, 0.0674], ["Te", 0.3332, 0.8744, 0.0019], ["Te", 0.3285, 0.8684, 0.1347], ["Mo", 0.8299, 0.5346, 0.0669], ["Te", 0.4968, 0.2021, 0.0005], ["Te", 0.498, 0.2044, 0.1349], ["Mo", 0.9967, 0.8689, 0.0674], ["Te", 0.6629, 0.5363, 0.0005], ["Te", 0.6626, 0.5351, 0.1335], ["Mo", 0.9972, 0.3695, 0.0662], ["Te", 0.663, 0.0356, 0.0007], ["Te", 0.6642, 0.0369, 0.1348], ["Ga", 0.8434, 0.6741, 0.4453], ["Ga", 0.2588, 0.5139, 0.6912], ["O", 0.2438, 0.2398, 0.4019], ["Ga", 0.8579, 0.9286, 0.4806], ["Ga", 0.1778, 0.1393, 0.7612], ["O", 0.1045, 0.6005, 0.2429], ["Ga", 0.6635, 0.9918, 0.3623], ["Ga", 0.241, 0.6133, 0.465], ["O", 0.5605, 0.9344, 0.4979], ["O", 0.1018, 0.3604, 0.7016], ["N", 0.1896, 0.6512, 0.3419], ["O", 0.4368, 0.7457, 0.8119], ["Ga", 0.047, 0.4848, 0.3256], ["O", 0.7283, 0.3896, 0.6789], ["O", 0.7447, 0.9106, 0.3318], ["O", 0.9705, 0.1295, 0.2529], ["Ga", 0.3324, 0.5718, 0.7977], ["O", 0.0142, 0.3317, 0.5594], ["Ga", 0.9529, 0.7853, 0.6944], ["O", 0.7966, 0.7964, 0.4332], ["O", 0.4268, 0.2325, 0.6645], ["O", 0.0682, 0.5584, 0.4446], ["O", 0.8529, 0.7309, 0.3373], ["O", 0.4982, 0.8492, 0.3781], ["O", 0.958, 0.5035, 0.7375], ["O", 0.313, 0.7761, 0.8986], ["Ga", 0.577, 0.2322, 0.6741], ["Ga", 0.5195, 0.7808, 0.6401], ["O", 0.8089, 0.6084, 0.5077], ["Ga", 0.7353, 0.0972, 0.4895], ["Ga", 0.3682, 0.2565, 0.3601], ["O", 0.5128, 0.4756, 0.4589], ["Ga", 0.9291, 0.179, 0.4122], ["O", 0.0865, 0.2005, 0.6199], ["O", 0.9071, 0.949, 0.6127], ["Ga", 0.4528, 0.8834, 0.4415], ["Ga", 0.3958, 0.0959, 0.4887], ["O", 0.2574, 0.0535, 0.7842], ["Ga", 0.0011, 0.0566, 0.665], ["Ga", 0.221, 0.3779, 0.3771], ["O", 0.1335, 0.3864, 0.3233], ["Ga", 0.9151, 0.4096, 0.4401], ["Ga", 0.9585, 0.6041, 0.2535], ["O", 0.4537, 0.6966, 0.4709], ["O", 0.889, 0.0958, 0.6993], ["Ga", 0.549, 0.2055, 0.3265], ["Ga", 0.263, 0.5734, 0.5647], ["Ga", 0.6647, 0.4008, 0.2587], ["O", 0.6401, 0.5213, 0.2969], ["Ga", 0.9171, 0.0418, 0.3102], ["O", 0.3052, 0.9645, 0.695], ["O", 0.8808, 0.1531, 0.346], ["Ga", 0.7518, 0.7841, 0.3666], ["Ga", 0.0799, 0.3187, 0.4976], ["N", 0.5579, 0.1362, 0.7327], ["O", 0.8582, 0.2503, 0.7721], ["O", 0.2229, 0.0766, 0.588], ["O", 0.4055, 0.4892, 0.8354], ["O", 0.7004, 0.4068, 0.9013], ["O", 0.8288, 0.4349, 0.5602], ["O", 0.3118, 0.3044, 0.7558], ["O", 0.6094, 0.9135, 0.5921], ["O", 0.5278, 0.2463, 0.2616], ["Ga", 0.7844, 0.5473, 0.3387], ["O", 0.0136, 0.7494, 0.4338], ["O", 0.3913, 0.9466, 0.7923], ["O", 0.3472, 0.3725, 0.5638], ["O", 0.7963, 0.6456, 0.71], ["Ga", 0.0933, 0.8672, 0.4851], ["Ga", 0.934, 0.6178, 0.566], ["O", 0.3543, 0.4371, 0.6574], ["Ga", 0.0453, 0.2957, 0.2646], ["Ga", 0.245, 0.0461, 0.6535], ["N", 0.7088, 0.797, 0.5313], ["Ga", 0.4068, 0.3525, 0.6967], ["O", 0.858, 0.7038, 0.5971], ["O", 0.4793, 0.2759, 0.8239], ["O", 0.0833, 0.7637, 0.7212], ["N", 0.2256, 0.0267, 0.4577], ["Ga", 0.0251, 0.8484, 0.3233], ["Ga", 0.7766, 0.9366, 0.5763], ["O", 0.324, 0.5524, 0.4002], ["O", 0.1771, 0.7545, 0.803], ["O", 0.1656, 0.8594, 0.3608], ["Ga", 0.905, 0.4558, 0.6706], ["O", 0.1591, 0.4054, 0.2194], ["O", 0.8046, 0.5154, 0.2256], ["Ga", 0.9903, 0.2327, 0.743], ["O", 0.723, 0.3643, 0.3209], ["O", 0.7512, 0.3689, 0.4564], ["O", 0.9708, 0.0574, 0.435], ["Ga", 0.0026, 0.8713, 0.5823], ["O", 0.2087, 0.6384, 0.704], ["O", 0.3916, 0.5769, 0.7357], ["O", 0.61, 0.1585, 0.8314], ["Ga", 0.8886, 0.405, 0.7939], ["Ga", 0.6836, 0.1302, 0.7744], ["O", 0.9316, 0.3551, 0.2771], ["N", 0.4268, 0.6356, 0.2943], ["Ga", 0.4712, 0.3927, 0.5211], ["O", 0.584, 0.6513, 0.3736], ["Ga", 0.466, 0.9828, 0.6901], ["Ga", 0.6402, 0.3175, 0.8457], ["N", 0.6984, 0.1782, 0.5429], ["Ga", 0.0627, 0.3346, 0.6299], ["O", 0.5867, 0.6713, 0.649], ["Ga", 0.5495, 0.7832, 0.5252], ["O", 0.945, 0.4611, 0.8555], ["Ga", 0.6859, 0.3211, 0.5203], ["Ga", 0.2243, 0.896, 0.7589], ["Ga", 0.1414, 0.1256, 0.4506], ["Ga", 0.8084, 0.9498, 0.7413], ["O", 0.8362, 0.0455, 0.5219], ["Ga", 0.5529, 0.0344, 0.5711], ["Ga", 0.29, 0.9981, 0.3935], ["O", 0.3703, 0.3963, 0.335], ["Ga", 0.7291, 0.6635, 0.5519], ["Ga", 0.1544, 0.7265, 0.6625], ["O", 0.1418, 0.2074, 0.5096], ["O", 0.2896, 0.8045, 0.6217], ["Ga", 0.717, 0.479, 0.7335], ["Ga", 0.5425, 0.8225, 0.7571], ["Ga", 0.4494, 0.1196, 0.7903], ["O", 0.1952, 0.5015, 0.6233], ["Ga", 0.2529, 0.828, 0.559], ["O", 0.54, 0.0918, 0.6335], ["O", 0.6913, 0.9836, 0.7753], ["O", 0.0938, 0.3181, 0.4261], ["O", 0.8995, 0.3171, 0.6416], ["Ga", 0.1241, 0.7049, 0.3974], ["O", 0.0222, 0.991, 0.3329], ["O", 0.0436, 0.1492, 0.7831], ["O", 0.5273, 0.2979, 0.3818], ["Ga", 0.4825, 0.5942, 0.4303], ["O", 0.7393, 0.5431, 0.4044], ["N", 0.519, 0.2762, 0.4987], ["Ga", 0.4541, 0.3967, 0.7937], ["O", 0.2239, 0.4807, 0.5052], ["O", 0.6472, 0.1237, 0.3333], ["O", 0.2814, 0.7676, 0.4345], ["O", 0.1674, 0.5187, 0.8028], ["O", 0.0003, 0.5986, 0.6325], ["O", 0.3602, 0.1074, 0.3395], ["O", 0.4364, 0.027, 0.4312], ["O", 0.1611, 0.1065, 0.6928], ["O", 0.2694, 0.7014, 0.5283], ["Ga", 0.3594, 0.6898, 0.3518], ["Ga", 0.8122, 0.2691, 0.3263], ["Ga", 0.1945, 0.7463, 0.2824], ["Ga", 0.1228, 0.6144, 0.7625], ["Ga", 0.6339, 0.6423, 0.7111], ["N", 0.0849, 0.7824, 0.5456], ["Ga", 0.8559, 0.2982, 0.5738], ["Ga", 0.6134, 0.394, 0.4347], ["N", 0.5588, 0.4717, 0.7361], ["O", 0.0742, 0.8781, 0.6444], ["O", 0.9462, 0.5784, 0.3242], ["O", 0.6701, 0.7802, 0.7488], ["O", 0.3608, 0.851, 0.2704], ["O", 0.9282, 0.9134, 0.7171], ["Ga", 0.2041, 0.2118, 0.5736], ["Ga", 0.3341, 0.8093, 0.8335], ["O", 0.584, 0.5139, 0.5681], ["N", 0.4952, 0.8507, 0.6954], ["O", 0.9226, 0.3761, 0.3752], ["O", 0.7401, 0.0537, 0.4243], ["O", 0.0646, 0.7868, 0.2668], ["Ga", 0.5114, 0.5443, 0.3181], ["O", 0.9826, 0.9143, 0.5144], ["O", 0.901, 0.2632, 0.4711], ["O", 0.3942, 0.9903, 0.541], ["Ga", 0.4644, 0.525, 0.6071], ["O", 0.7421, 0.4146, 0.7917], ["O", 0.4395, 0.6606, 0.581], ["H", 0.3821, 0.9368, 0.2641], ["H", 0.4786, 0.7128, 0.2727], ["H", 0.1509, 0.4795, 0.2256], ["H", 0.3504, 0.5752, 0.2734], ["H", 0.4622, 0.5415, 0.8612], ["H", 0.7912, 0.4492, 0.8975], ["H", 0.2267, 0.7502, 0.9062], ["H", 0.0293, 0.4739, 0.8584]]}, "structure_after_r2scan": {"lattice_angstrom": [[12.271, 0.0, 0.0], [-6.135, 10.627, 0.0], [0.0, 0.0, 26.854]], "sites_fractional": [["Mo", 0.2112, 0.7669, 0.0656], ["Te", 0.8792, 0.4324, 0.9989], ["Te", 0.8809, 0.4328, 0.1319], ["Mo", 0.3775, 0.1017, 0.0678], ["Te", 0.0447, 0.7665, 0.9986], ["Te", 0.0431, 0.7642, 0.1326], ["Mo", 0.21, 0.2656, 0.0657], ["Te", 0.8789, 0.9326, 0.998], ["Te", 0.8768, 0.933, 0.1324], ["Mo", 0.3789, 0.6006, 0.0648], ["Te", 0.0444, 0.2652, 0.9979], ["Te", 0.0414, 0.2634, 0.1318], ["Mo", 0.5448, 0.9339, 0.0659], ["Te", 0.2115, 0.6002, 0.9983], ["Te", 0.213, 0.6003, 0.1316], ["Mo", 0.5454, 0.4341, 0.0649], ["Te", 0.212, 0.0994, 0.9995], ["Te", 0.2089, 0.1001, 0.1341], ["Mo", 0.7112, 0.7672, 0.0647], ["Te", 0.3775, 0.4325, 0.9983], ["Te", 0.378, 0.4336, 0.1322], ["Mo", 0.8763, 0.0982, 0.0645], ["Te", 0.5446, 0.7683, 0.9979], ["Te", 0.545, 0.7663, 0.1323], ["Mo", 0.7115, 0.2664, 0.0655], ["Te", 0.3786, 0.9376, 0.0003], ["Te", 0.3775, 0.9328, 0.1334], ["Mo", 0.8774, 0.5989, 0.0653], ["Te", 0.5426, 0.2644, 0.9994], ["Te", 0.5477, 0.2708, 0.1332], ["Mo", 0.0445, 0.9327, 0.0661], ["Te", 0.7115, 0.6001, 0.9979], ["Te", 0.7111, 0.6014, 0.1318], ["Mo", 0.0466, 0.4322, 0.0651], ["Te", 0.7097, 0.0995, 0.998], ["Te", 0.7122, 0.1002, 0.1327], ["Ga", 0.8295, 0.6595, 0.445], ["Ga", 0.2504, 0.4921, 0.6919], ["O", 0.2312, 0.2241, 0.4023], ["Ga", 0.8426, 0.9132, 0.4813], ["Ga", 0.177, 0.1304, 0.763], ["O", 0.0876, 0.586, 0.2458], ["Ga", 0.6497, 0.9766, 0.3616], ["Ga", 0.2287, 0.5995, 0.4655], ["O", 0.5471, 0.9181, 0.4959], ["O", 0.0931, 0.3425, 0.7015], ["N", 0.1765, 0.6397, 0.3432], ["O", 0.4308, 0.737, 0.8109], ["Ga", 0.0347, 0.4737, 0.3249], ["O", 0.7259, 0.3827, 0.6786], ["O", 0.733, 0.8985, 0.3314], ["O", 0.9696, 0.1269, 0.253], ["Ga", 0.3337, 0.563, 0.7991], ["O", 0.0011, 0.3115, 0.5599], ["Ga", 0.9484, 0.7782, 0.6957], ["O", 0.7829, 0.7823, 0.4336], ["O", 0.4305, 0.2301, 0.6669], ["O", 0.0557, 0.5435, 0.4449], ["O", 0.8394, 0.7167, 0.3388], ["O", 0.485, 0.8342, 0.3783], ["O", 0.9564, 0.4935, 0.7367], ["O", 0.3157, 0.7897, 0.8974], ["Ga", 0.5789, 0.2245, 0.6751], ["Ga", 0.5036, 0.7648, 0.64], ["O", 0.7981, 0.5961, 0.5082], ["Ga", 0.722, 0.0833, 0.4887], ["Ga", 0.3557, 0.2418, 0.3599], ["O", 0.5019, 0.4628, 0.4591], ["Ga", 0.9158, 0.1637, 0.4118], ["O", 0.0753, 0.1783, 0.6192], ["O", 0.8764, 0.9275, 0.616], ["Ga", 0.4388, 0.8719, 0.4404], ["Ga", 0.3806, 0.0815, 0.4905], ["O", 0.2556, 0.0416, 0.7839], ["Ga", 0.0002, 0.0317, 0.665], ["Ga", 0.2085, 0.3638, 0.3774], ["O", 0.122, 0.3758, 0.3246], ["Ga", 0.9021, 0.3952, 0.4398], ["Ga", 0.9429, 0.5923, 0.2539], ["O", 0.4359, 0.6753, 0.4725], ["O", 0.8899, 0.08, 0.7001], ["Ga", 0.5356, 0.1893, 0.3268], ["Ga", 0.2486, 0.5543, 0.5647], ["Ga", 0.6486, 0.3853, 0.2587], ["O", 0.6256, 0.5061, 0.2981], ["Ga", 0.9079, 0.0342, 0.3086], ["O", 0.3053, 0.9639, 0.6923], ["O", 0.8685, 0.1401, 0.3459], ["Ga", 0.7389, 0.772, 0.3665], ["Ga", 0.0666, 0.3023, 0.4972], ["N", 0.5577, 0.1278, 0.7328], ["O", 0.8554, 0.2384, 0.7715], ["O", 0.2444, 0.0869, 0.5884], ["O", 0.4139, 0.4883, 0.8365], ["O", 0.7021, 0.4067, 0.8995], ["O", 0.8179, 0.4194, 0.5602], ["O", 0.3131, 0.2947, 0.7586], ["O", 0.5897, 0.8969, 0.5911], ["O", 0.51, 0.2329, 0.2636], ["Ga", 0.7696, 0.5313, 0.3388], ["O", 0.0006, 0.7339, 0.4372], ["O", 0.3909, 0.9367, 0.7879], ["O", 0.3348, 0.3658, 0.5626], ["O", 0.7918, 0.6373, 0.7097], ["Ga", 0.079, 0.8533, 0.4876], ["Ga", 0.9216, 0.6021, 0.5654], ["O", 0.3461, 0.4202, 0.6579], ["Ga", 0.0438, 0.2941, 0.2627], ["Ga", 0.2661, 0.0676, 0.6545], ["N", 0.6936, 0.7812, 0.5318], ["Ga", 0.4054, 0.3471, 0.6998], ["O", 0.8423, 0.6835, 0.5981], ["O", 0.4786, 0.2657, 0.8245], ["O", 0.0841, 0.7583, 0.7143], ["N", 0.2109, 0.0118, 0.4596], ["Ga", 0.0106, 0.8354, 0.3241], ["Ga", 0.7567, 0.9215, 0.5766], ["O", 0.3103, 0.5385, 0.4004], ["O", 0.175, 0.746, 0.7983], ["O", 0.1485, 0.8463, 0.3633], ["Ga", 0.9001, 0.4418, 0.6705], ["O", 0.1696, 0.4153, 0.2244], ["O", 0.7886, 0.503, 0.2272], ["Ga", 0.9861, 0.2156, 0.744], ["O", 0.7094, 0.3485, 0.3207], ["O", 0.7379, 0.3537, 0.4571], ["O", 0.9573, 0.0428, 0.4365], ["Ga", 0.9759, 0.8508, 0.5837], ["O", 0.2042, 0.619, 0.7045], ["O", 0.3844, 0.5583, 0.7365], ["O", 0.6065, 0.1478, 0.8313], ["Ga", 0.8847, 0.3931, 0.7927], ["Ga", 0.6813, 0.1202, 0.7749], ["O", 0.9217, 0.3427, 0.277], ["N", 0.4053, 0.6124, 0.2938], ["Ga", 0.4589, 0.3796, 0.5209], ["O", 0.5705, 0.6389, 0.3735], ["Ga", 0.4635, 0.9752, 0.6907], ["Ga", 0.6391, 0.3073, 0.847], ["N", 0.6856, 0.1633, 0.5428], ["Ga", 0.0505, 0.3123, 0.6302], ["O", 0.5733, 0.6565, 0.6493], ["Ga", 0.535, 0.7681, 0.5244], ["O", 0.9478, 0.4599, 0.8521], ["Ga", 0.6726, 0.3056, 0.5205], ["Ga", 0.2229, 0.8879, 0.7545], ["Ga", 0.1285, 0.1115, 0.4507], ["Ga", 0.8041, 0.9365, 0.7414], ["O", 0.8188, 0.0289, 0.5221], ["Ga", 0.5404, 0.0217, 0.5715], ["Ga", 0.2752, 0.9849, 0.3948], ["O", 0.3582, 0.383, 0.3369], ["Ga", 0.715, 0.648, 0.552], ["Ga", 0.1492, 0.7002, 0.6617], ["O", 0.1311, 0.1932, 0.5098], ["O", 0.2834, 0.7885, 0.6221], ["Ga", 0.7154, 0.4717, 0.7339], ["Ga", 0.5388, 0.8158, 0.7574], ["Ga", 0.4475, 0.1099, 0.7904], ["O", 0.1838, 0.4809, 0.6237], ["Ga", 0.2402, 0.8128, 0.5603], ["O", 0.5356, 0.0841, 0.6338], ["O", 0.6879, 0.9734, 0.7752], ["O", 0.0807, 0.301, 0.4262], ["O", 0.889, 0.3001, 0.6419], ["Ga", 0.1112, 0.6918, 0.3986], ["O", 0.0062, 0.9774, 0.3335], ["O", 0.0467, 0.1441, 0.7864], ["O", 0.5143, 0.2826, 0.3822], ["Ga", 0.4684, 0.579, 0.4298], ["O", 0.7261, 0.5275, 0.4049], ["N", 0.5055, 0.2618, 0.4992], ["Ga", 0.4549, 0.3888, 0.7964], ["O", 0.2079, 0.4643, 0.505], ["O", 0.6347, 0.109, 0.3334], ["O", 0.2678, 0.7553, 0.4366], ["O", 0.1679, 0.5077, 0.8044], ["O", 0.9937, 0.5827, 0.6313], ["O", 0.3458, 0.0917, 0.3407], ["O", 0.4223, 0.0149, 0.4322], ["O", 0.1661, 0.1077, 0.6943], ["O", 0.2488, 0.6816, 0.5299], ["Ga", 0.3449, 0.6741, 0.3505], ["Ga", 0.801, 0.2557, 0.3254], ["Ga", 0.1806, 0.7338, 0.2835], ["Ga", 0.121, 0.5985, 0.7637], ["Ga", 0.6271, 0.6313, 0.7107], ["N", 0.0716, 0.7711, 0.5493], ["Ga", 0.844, 0.282, 0.5739], ["Ga", 0.6002, 0.3784, 0.4348], ["N", 0.5572, 0.4638, 0.7377], ["O", 0.0511, 0.8954, 0.6455], ["O", 0.932, 0.565, 0.3252], ["O", 0.6635, 0.7705, 0.747], ["O", 0.3489, 0.8345, 0.2767], ["O", 0.931, 0.9035, 0.7259], ["Ga", 0.1971, 0.2015, 0.5731], ["Ga", 0.33, 0.8039, 0.8317], ["O", 0.5721, 0.4983, 0.5685], ["N", 0.4881, 0.8402, 0.6956], ["O", 0.9088, 0.3621, 0.3752], ["O", 0.7274, 0.0387, 0.4237], ["O", 0.051, 0.774, 0.2683], ["Ga", 0.4978, 0.5306, 0.318], ["O", 0.9661, 0.8988, 0.5167], ["O", 0.8878, 0.2482, 0.471], ["O", 0.3818, 0.9736, 0.5416], ["Ga", 0.4528, 0.5115, 0.6069], ["O", 0.7375, 0.3999, 0.7904], ["O", 0.4248, 0.6452, 0.5818], ["H", 0.3775, 0.8974, 0.2509], ["H", 0.4492, 0.6832, 0.2684], ["H", 0.1503, 0.4838, 0.2254], ["H", 0.3262, 0.5425, 0.2762], ["H", 0.4018, 0.4736, 0.872], ["H", 0.7933, 0.4476, 0.8976], ["H", 0.2368, 0.7815, 0.9079], ["H", 0.0299, 0.4683, 0.8569]]}, "definitions": "The barrier for holes is the channel's valence edge less the insulator's, and that for electrons is the insulator's conduction edge less the channel's. By our own rule, the glass's valence edge passes over one filled level for every 20 anions, which in oxides usually puts it 0.2 to 0.7 eV under the highest, and with nitrogen can put it further. Its conduction edge passes over up to as many empty levels that are spread over fewer than ten atoms.", "run_times": ["r²SCAN and HSE06 on the channel in our DFT code, 2 runs (3 to 12 atoms): 17 to 235 s each on 16 vCPUs (AMD EPYC, Intel Xeon).", "melt, quench and vibrations of the glass with PET-MAD, 6 runs (124 atoms): 2,705 to 3,780 s each on 4 vCPUs (AMD EPYC).", "r²SCAN relaxation of the glass in our DFT code, 6 runs (124 atoms): 162 to 2,187 s each on 16 vCPUs (AMD EPYC, Intel Xeon).", "levels of the glass in our DFT code, once with HSE06 and twice with dielectric-dependent PBE0, 6 runs (124 atoms): 413 to 1,172 s each on 16 vCPUs (AMD EPYC, Intel Xeon).", "melt and quench of the film with PET-MAD, 16 runs (182 atoms): 3,112 to 6,368 s each on 4 vCPUs (AMD EPYC).", "relaxation of the sheet on the film with PET-MAD and D3, 16 runs (218 atoms): 325 to 1,156 s each on 4 vCPUs (AMD EPYC, Intel Xeon).", "r²SCAN+rVV10 relaxation of the stack in our DFT code, 16 runs (218 atoms): 138 to 274 s each on 16 vCPUs (AMD EPYC, Intel Xeon)."]}